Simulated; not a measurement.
{"formula": "Cd4ZnSe5", "space_group": "R3m", "property": "point defect", "of": {"defect": "Fe on Zn's site"}, "method": {"name": "HSE06 supercell at one k-point, with the atoms held where r²SCAN+rVV10 left them after a search in PBEsol, and corrected for its size", "program": "VASP 6.6.1, with our DFT code for the band gap and the permittivities, and pydefect 0.10.1 for the correction", "known_error": "Twelve levels of V to Ni in five semiconductors, none an oxide or halide, lay 0.2 eV too near the valence band on average and up to 0.75."}, "notes": ["Charges from +2 to −2 were calculated, in a supercell of 70 atoms whose images lie 11.2 Å apart. There, at one mean-value k-point, away from Γ, VASP relaxed 26 defect structures with PBEsol, and then, with r²SCAN+rVV10, the best at each charge that the defect held. A relaxation stops, often at its first step in the second functional, once it is predicted to gain under 4 meV more in the first or 8 meV in the second, and that gain is counted. One that runs out of steps may have up to 50 meV left. The size correction (after Kumagai and Oba) uses a static permittivity of 9.7 to 10.1 by axis.", "Where Fe has a partly filled d or f shell, its levels are less sure, since its structures and spins come from semilocal functionals, and a hybrid too can misplace such a shell.", "An electron that might trap itself beside it wasn't sought. Only the nearest neighbours are listed, so longer bonds may be left out."], "caution": "The crystal's structure or ground state is in some doubt; see the notes after the results.", "values": {"host_band_gap_eV": 1.57, "stable_charges": [1, 0], "transition_levels": [{"charges": "+1/0", "above_valence_band_eV": 0.16, "below_conduction_band_eV": 1.41}]}, "structure": {"cell": {"a": 4.24, "c": 52.336}, "sites": [["Cd", "3a", 0, 0, 0], ["Cd", "3a", 0, 0, 0.1965], ["Cd", "3a", 0, 0, 0.4018], ["Cd", "3a", 0, 0, 0.5983], ["Zn", "3a", 0, 0, 0.7986], ["Se", "3a", 0, 0, 0.0503], ["Se", "3a", 0, 0, 0.2468], ["Se", "3a", 0, 0, 0.4523], ["Se", "3a", 0, 0, 0.6485], ["Se", "3a", 0, 0, 0.8452]], "relaxed_in": "r²SCAN+rVV10", "starting_structure": "a calculated one from the Alexandria database"}, "ground_state": {"method": "r²SCAN+rVV10", "program": "our DFT code", "energy_above_hull_meV_per_atom": 18, "magnetic_order": "none"}, "notes_on_the_results": {"notes": ["VASP then ran HSE06 on three of the defect's structures and on the perfect cell, with the atoms held. Those are the states that were stable in r²SCAN or might become so, with any other spin that lay lowest in PBEsol but that neither of the two could hold, and the hybrid hasn't tested any other charge. The valence-band top is the perfect cell's highest level, moved by r²SCAN's step from its k-point to the true top, and the gap of 1.6 eV is HSE06's by our DFT code.", "As the Fermi level rises through the gap, the defect's charge goes from +1 to 0. (+1/0) lies 0.16 eV above the valence-band top and 1.41 eV below the conduction-band bottom. No negative state was found to be stable in the gap.", "Counting from the valence-band top, the study from r²SCAN+rVV10's energies, in the same gap, has (+1/0) at 0.62 eV.", "At a charge of 0, with four unpaired electrons and 96% of the atoms' spin on one Fe, it has 4 Se at 2.44 to 2.54 Å, where Zn had 4 Se at 2.44 to 2.54 Å. At a charge of +1, with five unpaired electrons and 86% of the atoms' spin on one Fe, it has 4 Se at 2.39 to 2.48 Å, where Zn had 4 Se at 2.44 to 2.54 Å.", "In HSE06 some of the charge is in a band at a charge of +2, so that state is left out.", "The remaining notes are on the crystal's structure and ground state.", "At its size, the gap in r²SCAN+rVV10 is typically 20 to 40% too narrow, by our tests, and can be under half the real one."]}, "run_times": {"this_property": ["Our DFT code, r²SCAN single point, 2 runs (10 atoms): 15 s (49 k-points) and 31 s (169 k-points) on 4 vCPUs (AMD EPYC).", "Our DFT code, r²SCAN single point with band energies, 2 runs (10 atoms, 49 k-points): 15 s (bands at 3 k-points) and 25 s (bands at 28 k-points) on 4 vCPUs (AMD EPYC).", "Our DFT code, HSE06 single point (10 atoms, 64 k-points): 83 s on 16 vCPUs (Intel Xeon).", "Our DFT code, r²SCAN single point with band energies (10 atoms, 100 k-points, bands at 4 k-points): 15 s on 4 vCPUs (Intel Xeon 6975P-C).", "Our DFT code, r²SCAN DFPT Γ-point phonons, permittivity and Born charges with their ground state (10 atoms, 100 k-points, 200-point k-mesh for the density and further k-points of its own for the field's response): 6.9 min on 4 vCPUs (Intel Xeon Platinum 8488C).", "pydefect, finite-size charge corrections, 27 runs: 2 to 3 s each on 4 vCPUs, summing to 58 s.", "Its runs, timed or not, include those on the perfect crystal, and the semilocal search for the defect's structures."]}}